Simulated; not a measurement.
{"formula": "BaZrO3", "space_group": "Pm-3m", "property": "the optical frequencies, with the atoms that move in each", "method": {"name": "lattice dynamics at Γ, starting from the crystal as relaxed in r²SCAN0", "program": "our DFT code", "run_in": "r²SCAN0", "as_run": ["Our DFT code calculated the vibrations at Γ by perturbation theory in r²SCAN0, for the relaxed crystal."], "in_general": "The harmonic frequencies at the zone centre of the primitive cell are calculated in the ground state's own method and magnetic order, for a metal or an insulator. They leave out the longitudinal shift, anharmonicity and the rest of the zone, so they can't show that a crystal is stable. Against 15 or more crystals' measurements, r²SCAN's and HSE06's highest frequency was typically 2 or 3% off, more if soft. Our DFT code gives the force constants, or VASP the forces on displaced atoms, from which our own scripts take them. The scripts impose the crystal's symmetry and the acoustic sum rule, and find the modes."}, "notes": ["Our DFT code calculated the vibrations at Γ by perturbation theory in r²SCAN0, for the relaxed crystal."], "values": {"lowest_optical_vibration_at_Γ_in_cm⁻¹": 112, "highest_vibration_at_Γ_without_the_longitudinal_shift_in_cm⁻¹": 511}, "structure": {"cell": {"a": 4.184}, "sites": [["Ba", "1a", 0, 0, 0], ["Zr", "1b", 0.5, 0.5, 0.5], ["O", "3c", 0, 0.5, 0.5]], "relaxed_in": "r²SCAN0", "starting_structure": "a measured one from the Crystallography Open Database"}, "notes_on_the_results": {"notes": ["Optical vibrations at Γ in cm⁻¹, each with the element that has the largest share of its kinetic energy: 112 (×3, 46% Ba), 212 (×3, 100% O), 214 (×3, 51% Zr), 511 (×3, 99% O). In a polar crystal these are the transverse frequencies.", "Each element's frequency in cm⁻¹, if one of its atoms moved in every primitive cell, all in step, with the other atoms held, as a root mean square over sites and directions: Ba 90, Zr 168 and O 331. The root mean square of all the frequencies at Γ, with the three acoustic ones as zero, is 270 cm⁻¹."]}, "run_times": {"this_calculation": ["Our DFT code, r²SCAN0 DFPT Γ-point phonons with their ground state (5 atoms, 128 k-points): 82 s on 16 vCPUs (Intel Xeon)."]}}